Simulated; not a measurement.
{"formula": "MgCu4ZnGa2", "space_group": "P4/mmm", "property": "relaxed structure and formation energy", "method": {"name": "r²SCAN", "program": "dft", "known_error": "On alloys and other crystals with few anions or none in our tests, it missed measured formation enthalpies by 0.05 eV per atom and volumes by 1.5% on average. Its competing phases and elements may have used any of our builds. Put on one zero, their energies agreed within 0.13 meV per atom in nine of ten, but about one magnetic run in fifty ended in another state."}, "notes": ["A learned potential took the relaxation's first steps, and DFT finished it. No distortion of lower symmetry was looked for, except any that an order of spins or orbitals brings, so the crystal may be unstable against one.", "The hull is built from a list of measured and predicted phases of these elements, in the same method. Most of those were relaxed by a learned potential and then loosely by DFT, which in a few left the potential's cell as it was.", "In our tests the cohesive energies of 22 transition metals missed by 0.4 eV per atom on average, and a compound carries its elements' errors in proportion.", "The states at the Fermi level are averaged over about 0.1 eV.", "A label such as Ga1 counts that element's sites, in the structure's order.", "The formation energy is relative to hcp Mg, fcc Cu, hcp Zn and α-Ga.", "Our list of phases has no other structure of this formula, so none was compared."], "structure": {"cell": {"a": 4.203, "c": 6.004}, "sites": [["Mg", "1a", 0, 0, 0], ["Cu", "4i", 0, 0.5, 0.2628], ["Zn", "1d", 0.5, 0.5, 0.5], ["Ga", "1b", 0, 0, 0.5], ["Ga", "1c", 0.5, 0.5, 0]], "relaxed_in": "r²SCAN", "before_relaxation": {"source": "a calculated one from the Open Quantum Materials Database", "space_group": "P4/mmm", "cell": {"a": 4.248, "c": 6.04}, "sites": [["Mg", "1a", 0, 0, 0], ["Cu", "4i", 0, 0.5, 0.2587], ["Zn", "1d", 0.5, 0.5, 0.5], ["Ga", "1b", 0, 0, 0.5], ["Ga", "1c", 0.5, 0.5, 0]]}}, "values": {"formation_energy_eV_per_atom": -0.106, "energy_above_hull_meV_per_atom": 66, "cohesive_energy_eV_per_atom": 3.16, "band_gap_eV": 0.0, "states_at_fermi_level_per_eV_per_atom": 0.19, "unenhanced_sommerfeld_coefficient_mJ_per_K2_per_mol_of_atoms": 0.44, "density_g_per_cm3": 7.57, "volume_Å3_per_atom": 13.26, "magnetic_order": "none", "dimensions_of_bonding": 3, "is_polar": false, "nearest_neighbours_Å": {"Cu–Ga": 2.54, "Cu–Zn": 2.54, "Mg–Cu": 2.63}, "neighbours": {"Mg": "8 Cu at 2.63 Å and 6 Ga (4 at 2.97 and 2 at 3.00 Å)", "Cu": "2 Zn at 2.54 Å, 4 Ga (2 at 2.54 and 2 at 2.63 Å), 2 Mg at 2.63 Å and 5 Cu (1 at 2.85 and 4 at 2.97 Å)", "Zn": "8 Cu at 2.54 Å and 6 Ga (4 at 2.97 and 2 at 3.00 Å)", "Ga1": "8 Cu at 2.54 Å, 4 Zn at 2.97 Å and 2 Mg at 3.00 Å", "Ga2": "8 Cu at 2.63 Å, 4 Mg at 2.97 Å and 2 Zn at 3.00 Å"}, "lowest_mixture_of_other_formulas": [{"formula": "Mg2Cu6Ga5", "space_group": "Pm-3", "share_of_atoms": 0.406, "formation_energy_eV_per_atom": -0.191, "structure_is_from": "the Materials Project"}, {"formula": "Cu9Ga4", "space_group": "P-43m", "share_of_atoms": 0.203, "formation_energy_eV_per_atom": -0.118, "structure_is_from": "the Materials Project"}, {"formula": "Cu5Zn8", "space_group": "I-43m", "share_of_atoms": 0.203, "formation_energy_eV_per_atom": -0.126, "structure_is_from": "the Materials Project"}, {"formula": "Mg2Cu3Ga", "space_group": "P6_3/mmc", "share_of_atoms": 0.188, "formation_energy_eV_per_atom": -0.238, "structure_is_from": "Alexandria"}], "energy_above_that_mixture_meV_per_atom": 66}, "notes_on_the_results": {"notes": ["No lower state came from starting with parallel spins."]}, "run_times": {"relaxation_and_ground_state": ["The learned potential PET-MAD, first guess at the structure, which DFT may not use (8 atoms): 18 s on 4 vCPUs (AMD EPYC).", "r²SCAN single point, 5 runs (8 atoms): from 7 s (294 k-points, light settings) to 16 s (810 k-points) on 4 vCPUs (AMD EPYC), summing to 58 s.", "r²SCAN relaxation (8 atoms, 384 k-points, 9 steps): 31 s on 4 vCPUs (AMD EPYC).", "r²SCAN relaxation (8 atoms, 810 k-points, 6 steps): 11 s on 16 vCPUs (AMD EPYC).", "r²SCAN single point with band energies (8 atoms, 400 k-points, bands at 207 k-points): 20 s on 4 vCPUs (AMD EPYC).", "Together these used 11 vCPU-minutes."]}}